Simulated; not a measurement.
{"fragment": "CCHC", "formula": "C3H", "covered_by": "I*, 4 in the cell, or 4.0 a nm²", "face": "Rh(111)", "about": "Part of a network of reactions for the thermal atomic layer deposition of Rh on itself. The slab was cut from the crystal at rev-vdW-DF2's lattice (a = 3.811 Å), and is 6.6 Å thick, with its lowest 50% of atoms held. In rev-vdW-DF2's tests of this slab with Cl, CO and an adatom, a finer k-mesh than the energies' moved an energy of adsorption by up to 0.01 eV (0.6%), a wider cell (where the site was the same) by 0.04 eV (2.1%), and more held layers by 0.06 eV (3.0%), where the percentages are of those energies' mean size. The clean slab has no moment in rev-vdW-DF2, but r²SCAN+rVV10 has a magnetic state that is 3 meV an atom lower, which isn't used.", "method": "Plane-wave PAW DFT in our DFT code. rev-vdW-DF2 made the structures and vibrations, from starts that learned potentials proposed, and r²SCAN+rVV10, optB88-vdW and RPBE are single points on those structures. optB88-vdW is close kin to rev-vdW-DF2, so their agreement shows little. RPBE has no dispersion, so it binds large fragments too weakly, to the slab and to each other. A star marks what is adsorbed. Energies are electronic, with no zero-point energy unless they say so. PET-MAD ran with D3 dispersion. The slab is Rh64, with its lowest 32 atoms held, in a cell of 1.01 nm² by 22.5 Å, with a dipole correction. Its k-mesh is 2×2 shifted for structures and 3×3 shifted for energies, which are extrapolated from a Gaussian smearing of 0.2 eV. Each energy had a search for lower electronic states. rev-vdW-DF2's also tested for a magnet, and the other methods have spin only where it found one. In a bond or a structure the slab's atoms are marked (s) and the layer's (l), and z is from the slab's highest atom under the layer alone. Atoms count as bonded within 1.22 times the sum of their covalent radii plus 0.1 Å, and hollows of different stacking aren't told apart. Wavenumbers are with the slab held still, so by the reduced mass the stretch of a bond to one of its atoms is too low, by up to about half where that atom is much the lighter. The layer is held still too, so the stretch of a heavy atom's bond to one of its light atoms can be several times too low. The layer's copies are spectators, and whatever the equation names is added to them. Every structure has that same count, which stay whole on the slab but are arranged anew, and its energy is taken against the layer alone, as its own search arranged it, which needn't be the lowest way. What is added can squeeze the spectators into the rest of a small cell, which can cost more than on a wide face at this coverage. Only a metal atom that is added, bare or in a complex, may bond to spectators, and not if one of its ligands is their like. Any other bond to one counts as another species, and so as another step. Whether such a layer would form, or last at a process's temperature, isn't tested here.", "the_layer_alone_in_rev-vdW-DF2": {"copies_by_their_bonds": {"I to 3 Rh": 4}}, "known_errors": ["Against 9 binding energies of H, O and small molecules on Ru, Rh and Ir, derived from measurements, the mean absolute error was 0.33 eV (29% of the mean size) in rev-vdW-DF2, 0.49 (43%) in r²SCAN+rVV10, 0.33 (29%) in optB88-vdW and 0.29 (25%) in RPBE. In rev-vdW-DF2, all of them were too strong. RPBE's error is mostly that of NH₃ and two alkanes, which it binds too weakly or not at all. In rev-vdW-DF2, 7 differences between them of over 0.2 eV (0.61 on average) were 25% off, and 100% had the right sign. So rev-vdW-DF2 missed our pass mark (0.2 eV and 25%, with differences under 50% off and 85% right in sign). Trends between faces are barely tested. No measured case had a halogen, a precursor or a large ligand, or was on Mo or a compound.", "That check is of clean faces. Among spectators only two values were checked, water's binding among O on Ru and CO's barrier to burning among O on Rh (with 0.44 of a layer, against the measured 0.5), and the mean absolute error was 0.18 eV (20% of the mean size) in rev-vdW-DF2, 0.33 (37%) in r²SCAN+rVV10, 0.18 (21%) in optB88-vdW and 0.27 (30%) in RPBE. These are too few for a pass.", "A lower arrangement may exist. A fragment that is no step's reactant has seldom had such a start.", "Of 161 random states and tops on covered faces, a search twice as long from another seed found one lower by over 0.1 eV for 29 (18%), by 1.12 eV at most, and only a higher one for 25. It found one for 1 of the 2 that had none.", "In 14 random cases with no spin in the narrower cells, VASP's r²SCAN+rVV10 gave the saddles' heights over their two ends within 0.008 eV of this program's on average (1.0% of their mean size), and 0.04 eV at worst."], "search": "The learned potential PET-MAD relaxed 56 starts, and then 32 changes to the lowest. Some were set aside, as it broke up (4 starts); it bonded to a spectator (2 starts). Another learned potential relaxed the lowest again. DFT relaxed 4 of the proposed structures.", "reaction": "3 CH4(g) → CCHC* + 5.5 H2(g)", "its_energy_eV": {"covered": {"rev-vdW-DF2": 4.42, "r²SCAN+rVV10": 4.75, "optB88-vdW": 4.55, "RPBE": 5.6, "range": "1.18 eV, 24% of their mean size (0.33 eV without RPBE)", "signs": "agree"}, "clean": {"rev-vdW-DF2": 3.86, "r²SCAN+rVV10": 4.15, "optB88-vdW": 4.0, "RPBE": 4.9}}, "rise_from_the_clean_face_eV": {"rev-vdW-DF2": 0.56, "r²SCAN+rVV10": 0.61, "optB88-vdW": 0.55, "RPBE": 0.7, "range": "0.15 eV, 25% of their mean size (0.06 eV without RPBE)", "signs": "agree"}, "in_rev-vdW-DF2": {"bonded": "C to 3 Rh (×2); C to 1 Rh", "bonded_on_the_clean_face": "C to 3 Rh (×2); C to 1 Rh", "bonds_to_the_slab_Å": {"C1–Rh(s)": [1.94, 2.03, 2.05], "C2–Rh(s)": [2.14], "C4–Rh(s)": [1.96, 2.0, 2.04]}, "own_bonds_Å": {"C1–C2": 1.45, "C2–H3": 1.1, "C2–C4": 1.46}, "bader_charge_e": -0.61, "bader_charges_e": {"C1": -0.31, "C2": -0.06, "H3": 0.08, "C4": -0.32}, "work_function_eV": {"the_layer_alone": 4.45, "with_it": 4.41}, "wavenumbers_cm-1": "316 323 449 477 522 526 638 792 1036 1120 1170 3034", "to_the_nearest_spectators_Å": ["C4–I(l) 3.49", "C1–I(l) 3.68", "C4–I(l) 4.24"], "structure_Å": "C1 0.00 0.00 1.29; C2 0.17 1.26 2.00; H3 -0.48 1.60 2.81; C4 1.08 2.12 1.27; Rh(s) -1.52 -0.86 0.26; Rh(s) 1.17 -0.91 0.05; Rh(s) -0.32 1.49 -0.08; Rh(s) 1.13 3.76 0.13; Rh(s) 2.50 1.42 0.10; I(l) 4.02 0.50 2.23; I(l) -3.10 -1.74 2.23; I(l) -1.55 5.33 2.18"}, "run_times": ["a search for a fragment's layers with the learned potential PET-MAD (74 atoms): 710 s on 16 vCPUs (AMD EPYC).", "anneals by molecular dynamics, and relaxations with a learned potential, and not DFT (68 atoms): 116 s on one shared H100.", "relaxations with a learned potential, and not DFT, 2 runs (68 to 72 atoms): 1 to 2 s each on one shared H100.", "rev-vdW-DF2 relaxation of a slab in our DFT code, 9 runs (68 to 72 atoms): 39 to 127 s each on 16 vCPUs (AMD EPYC, Intel Xeon).", "rev-vdW-DF2 single point on a slab in our DFT code, with a search for lower electronic states, 3 runs (68 to 72 atoms): 21 to 457 s each on 16 vCPUs (AMD EPYC, Intel Xeon).", "a search for a fragment's poses with the learned potential PET-MAD (68 atoms): 337 s on 16 vCPUs (AMD EPYC).", "a search for a fragment's poses among spectators with the learned potential PET-MAD (72 atoms): 187 s on 16 vCPUs (Intel Xeon).", "r²SCAN+rVV10 single point on a slab in our DFT code, with a search for lower electronic states, 2 runs (68 to 72 atoms): 128 to 489 s each on 16 vCPUs (AMD EPYC, Intel Xeon).", "optB88-vdW single point on a slab in our DFT code, with a search for lower electronic states, 2 runs (68 to 72 atoms): 70 to 163 s each on 16 vCPUs (AMD EPYC, Intel Xeon).", "RPBE single point on a slab in our DFT code, with a search for lower electronic states, 2 runs (68 to 72 atoms): 33 to 39 s each on 16 vCPUs (AMD EPYC).", "rev-vdW-DF2 force constants of an adsorbate by finite differences in our DFT code (72 atoms): 593 s on 16 vCPUs (Intel Xeon)."]}